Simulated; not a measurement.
{"formula": "Cu6GaO8", "space_group": "Fm-3m", "property": "orbital make-up of the electronic states", "method": {"name": "r²SCAN, with Löwdin's projections of the states", "program": "our DFT code", "known_error": "In our tests on 61 crystals, our DFT code and VASP agreed within 0.05 eV on a centre and 1 point on a share nine times in ten, but another choice of orbitals often changes a share by 10 to 60% of itself, and typically moves a centre by 0.1 eV, or by 0.3 for an early metal's d and 0.7 for a metal's p."}, "notes": ["Our DFT code projects the states on free atoms' orbitals, made orthogonal by Löwdin's method, and our own script averages over energy, so counts and shares are approximate.", "A shell's centre is the mean energy of the middle 80% of its filled states, over all its element's atoms, and its marks are the means around their 10% and 90% points. Its count includes its share of the bonds, so a formally empty shell has one too.", "What a shell has below the lowest energy that is counted, as in the 2s bands of N, O and F, is left out, so its count can be short.", "Energies are from the Fermi level, and states are counted down to −12 eV, or −17 for Ga 4s. A shell may have gaps between its marks, so its centre is a mean and needn't be a level. Weight in a distant band can pull a mark far out, and the centre too.", "Densities of states are of both spins, and are converged to about 5%, except beside narrow peaks and in dips. Those at the Fermi level are averaged over about 0.1 eV, so beside a steep edge they take in its tail.", "The rest of the states lies in shells that aren't named, such as most elements' outer s, or in no orbital, as between the atoms. Most metals' empty p shells aren't projected on, so their neighbours' counts and shares take in part of that weight.", "The remaining notes are on the crystal's structure and ground state.", "Without a U, r²SCAN can turn an insulating oxide or halide with moments into a metal.", "r²SCAN can give a metal moments that are too large, or that the real one lacks, and can choose the wrong order."], "caution": "The crystal's structure or ground state is in some doubt; see the notes after the results.", "structure": {"cell": {"a": 9.011}, "sites": [["Cu", "24d", 0, 0.25, 0.25], ["Ga", "4a", 0, 0, 0], ["O", "32f", 0.1386, 0.1386, 0.1386]], "relaxed_in": "r²SCAN", "starting_structure": "a calculated one, made by putting other elements into a structure from the Materials Project or the Crystallography Open Database and relaxing it with the learned potential PET-OMat"}, "values": {"filled_shells": {"Cu 3d": {"electrons_per_atom": 9.2, "centre_eV": -3.3, "lower_mark_eV": -6.0, "upper_mark_eV": -1.9}, "Ga 4s": {"electrons_per_atom": 0.6, "centre_eV": -6.54, "lower_mark_eV": -8.2, "upper_mark_eV": -2.9}, "Ga 4p": {"electrons_per_atom": 0.7, "centre_eV": -4.98, "lower_mark_eV": -7.1, "upper_mark_eV": -1.8}, "O 2p": {"electrons_per_atom": 5.0, "centre_eV": -4.63, "lower_mark_eV": -7.1, "upper_mark_eV": -1.6}}, "states_at_the_fermi_level_per_eV_per_atom": 0.045, "mean_states_per_eV_per_atom_in_ranges_from_the_fermi_level": {"−1.5 to 0 eV": 0.22, "−0.3 to 0 eV": 0.12, "0 to 0.3 eV": 0.097, "0 to 1.5 eV": 0.26}, "shares_at_the_fermi_level_percent": {"Cu 3d": 48, "O 2p": 42, "Ga 4p": 1, "the rest": 9}, "states_at_the_fermi_level_per_eV_per_atom_of_its_element": {"Cu 3d": 0.053, "Ga 4s": 0.0, "Ga 4p": 0.008, "O 2p": 0.035}}, "ground_state": {"method": "r²SCAN", "program": "our DFT code", "energy_above_hull_meV_per_atom": 68, "magnetic_order": "ferrimagnetic", "kind_of_order_is_decided_in_this_method": false}, "notes_on_the_results": {"notes": ["Within 1.5 eV of the Fermi level the density of states, per eV and atom and averaged over about 0.1 eV, is highest (0.49) at −0.65 eV. It stays above half of that from −0.93 to −0.23 eV. Unaveraged, it is under 0.002, as in a gap or a very light band, from about −1.64 to −1.44 eV.", "The remaining notes are on the crystal's structure and ground state.", "The magnetic order is undecided, since most of the net moment is that of Cu spins, alone or in chains or layers, on which the other spins' couplings largely cancel, and no order was obtained that differs only in that these alternate.", "In its magnetic order, a distortion strains the crystal by up to 2.1% and shifts atoms by up to 0.08 Å, which is averaged out in the structure that is given."]}, "run_times": {"this_property": ["Our DFT code, r²SCAN single point with density of states (15 atoms, 7×7×7 k-mesh, 13×13×13 k-mesh for the density of states, spin-polarised): 2.1 min on 16 vCPUs (AMD EPYC)."]}}